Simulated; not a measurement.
{"material": "amorphous Ge₂₃In₁₂Se₆₅", "family": "selector and phase-change alloys", "design": {"base": "Se", "second": "Ge", "second_percent": 23, "third": "In", "third_percent": 12, "fourth": null, "fourth_percent": 0}, "nominal_atomic_percent": {"Ge": 23.0, "In": 12.0, "Se": 65.0}, "method": "One cell of this glass, which learned potentials quenched from the melt and DFT then relaxed. One cell's values scatter about the glass's. The melts were cooled under a load, which was chosen to bring six trial glasses near their measured densities. So fast a quench leaves more disorder than a real glass has, and the composition may really crystallise or unmix. VASP then calculated the cells in r²SCAN+rVV10 at one k-point, without spin. A cell counts as relaxed if no force is over 0.15 eV/Å. A learned potential proposes how the ions follow a strain or a field, and directions in which it slides are pinned. That can leave one cell's modulus a fifth too high. The moduli are Voigt's averages, an upper bound. Neighbours are counted within 0.4 Å of the sum of their covalent radii but not across four-membered rings, and their means are over the atoms. The mean bond length averages each kind of bond's median. The formation energy is from the elements' crystals and molecules, whose runs had their own cutoff and k-meshes, with no correction. The electrons' responses are plain r²SCAN's. The spectrum is of independent electrons on a finer mesh, with the empty bands raised by HSE06's shift. Tauc's line is fitted where α is 100,000 to 400,000 per cm. The index is at 1550 nm, from that spectrum alone. The index leaves out the defects' absorption, below the Tauc gap or under 0.25 eV in r²SCAN. A nearly gapless cell's index can be a fifth from the others'.", "check_against_measurements": {"summary": "Against measurements on chalcogenide films and glasses, this method's mean error, and its root-mean-square error in a change, were: density 3% low and 4% (32 cases, and 1 with no value); Young's modulus 14% low and 20% (32 cases); index 7% high and 11% (18 cases); dielectric constant κ 4% high and 24% (8 cases, and 2 with no value); Tauc gap 22% low and 29% (27 cases). Over amorphous materials of all sorts, they were 1% high and 2% for 50 bond lengths, and 1% high and 13% for 53 coordination numbers. Between like materials the Tauc gap did no better than predicting no change. There were too few cases to judge dielectric constant κ. No formation energy or thermal conductivity was compared.", "properties": {"density": {"bar": "met", "least_change_taken_as_resolved": "10%"}, "Young's modulus": {"bar": "missed, with an error in a change of 20%, against a bar of 13% and 44% for predicting no change", "least_change_taken_as_resolved": "22%"}, "refractive index": {"bar": "missed, with an error in a change of 11%, against a bar of 3.5% and 22% for predicting no change", "least_change_taken_as_resolved": "13%"}, "mean bond length": {"bar": "missed, with an error in a change of 2.7% among films, against a bar of 2% and 22% for predicting no change", "least_change_taken_as_resolved": "4%"}, "mean coordination number": {"bar": "missed, with an error in a change of 13% (15% among films), against a bar of 10% and 69% for predicting no change", "least_change_taken_as_resolved": "17%"}}, "failed": {"Tauc gap, between like materials": "an error in a change of 29%, against a bar of 9% and 24% for predicting no change"}}, "atoms_in_the_cell": {"Ge": 23, "In": 12, "Se": 65}, "density_g_per_cm3": 4.596, "youngs_modulus_gpa": 23.26, "mean_coordination": 2.92, "mean_bond_length_angstrom": 2.49, "formation_energy_ev_per_atom": -0.299, "bulk_modulus_gpa": 17.217, "shear_modulus_gpa": 9.123, "failures": [], "structure_from_the_learned_potential": {"cubic_cell_side_angstrom": 14.268, "positions_angstrom": {"Ge": [[7.548, 5.811, 6.31], [2.745, 13.623, 3.655], [0.683, 8.194, 0.946], [7.031, 9.506, 1.954], [3.113, 4.713, 11.928], [5.381, 1.252, 5.377], [1.354, 9.831, 7.126], [3.519, 10.639, 1.688], [10.467, 3.869, 5.894], [13.394, 0.187, 9.966], [7.86, 2.37, 7.758], [13.306, 5.091, 1.246], [0.687, 0.852, 7.404], [5.092, 2.363, 12.659], [8.579, 9.202, 12.892], [11.944, 7.006, 12.682], [4.029, 12.69, 12.893], [4.388, 7.592, 6.958], [8.353, 2.115, 0.155], [7.615, 9.267, 7.737], [13.497, 8.713, 9.645], [13.043, 9.577, 4.119], [11.884, 10.773, 6.858]], "In": [[11.179, 1.911, 2.468], [5.673, 5.917, 10.203], [12.019, 0.522, 13.176], [13.744, 3.837, 4.984], [10.87, 8.192, 1.63], [2.88, 2.705, 3.398], [9.413, 10.35, 4.327], [2.814, 3.928, 6.784], [9.081, 13.121, 0.412], [7.882, 12.525, 7.212], [14.056, 3.225, 11.805], [2.144, 11.085, 10.853]], "Se": [[4.534, 3.345, 10.507], [4.658, 10.909, 11.505], [7.904, 11.635, 2.521], [2.432, 9.429, 14.201], [1.737, 13.021, 12.579], [5.748, 6.845, 5.163], [3.123, 9.163, 5.698], [9.656, 3.635, 1.378], [8.548, 8.031, 3.076], [4.895, 9.158, 2.95], [7.775, 0.984, 5.769], [7.005, 10.423, 5.756], [11.499, 13.817, 1.435], [0.309, 3.202, 7.455], [2.001, 4.879, 4.452], [4.864, 13.306, 4.645], [0.591, 8.276, 3.361], [9.946, 3.357, 8.133], [8.122, 5.994, 11.096], [8.653, 4.651, 4.576], [5.408, 2.932, 3.77], [9.44, 0.834, 12.688], [4.824, 12.396, 0.87], [12.128, 5.495, 6.153], [7.371, 0.492, 1.497], [12.216, 4.737, 13.37], [12.924, 8.792, 13.99], [14.005, 11.22, 5.645], [0.106, 7.883, 7.598], [8.779, 10.802, 9.014], [5.988, 13.621, 8.624], [6.521, 8.963, 14.001], [0.919, 8.835, 11.227], [1.109, 5.093, 10.799], [1.529, 0.471, 9.636], [12.71, 12.867, 11.537], [4.097, 1.733, 7.314], [12.207, 10.691, 9.194], [2.41, 0.772, 1.809], [11.368, 1.833, 5.064], [8.977, 7.325, 7.466], [11.888, 6.123, 2.775], [3.263, 6.012, 8.318], [8.397, 8.293, 10.694], [11.359, 8.704, 5.663], [6.899, 3.685, 13.413], [5.609, 0.112, 12.231], [9.735, 7.193, 13.74], [14.186, 1.734, 13.811], [4.185, 6.744, 12.208], [6.345, 4.254, 7.62], [10.425, 12.398, 5.844], [12.836, 14.068, 7.681], [5.565, 8.556, 8.804], [1.225, 0.7, 5.008], [11.978, 6.962, 10.322], [12.216, 2.19, 10.379], [9.809, 11.177, 12.987], [3.121, 3.157, 13.758], [11.689, 10.578, 2.482], [1.822, 11.502, 3.167], [1.804, 11.749, 8.345], [13.689, 3.045, 2.423], [1.208, 5.907, 0.696], [7.424, 0.934, 9.581]]}}, "structure_relaxed_by_dft": {"cubic_cell_side_angstrom": 14.351, "positions_angstrom": {"Ge": [[7.521, 5.866, 6.341], [2.794, 13.648, 3.763], [0.65, 8.267, 1.054], [7.095, 9.555, 1.831], [3.192, 4.686, 12.057], [5.351, 1.402, 5.41], [1.264, 9.854, 7.119], [3.553, 10.712, 1.705], [10.489, 4.051, 5.924], [13.41, 0.173, 10.083], [7.887, 2.461, 7.751], [13.394, 5.144, 1.332], [0.637, 0.839, 7.516], [5.16, 2.309, 12.669], [8.753, 9.221, 12.92], [12.1, 6.953, 12.79], [3.963, 12.719, 12.908], [4.406, 7.713, 7.063], [8.405, 2.101, 0.136], [7.713, 9.339, 7.624], [13.758, 8.523, 9.802], [13.033, 9.787, 4.279], [11.662, 11.093, 7.284]], "In": [[11.192, 1.942, 2.517], [5.671, 6.073, 10.257], [12.108, 0.517, 13.348], [13.73, 3.925, 5.068], [10.989, 8.326, 1.58], [2.626, 2.643, 3.534], [9.476, 10.534, 4.285], [2.764, 3.99, 6.933], [9.101, 13.165, 0.462], [8.074, 12.626, 6.888], [14.214, 3.151, 11.919], [2.078, 10.985, 10.906]], "Se": [[4.607, 3.395, 10.566], [4.642, 10.946, 11.548], [7.84, 11.706, 2.438], [2.32, 9.562, 0.003], [1.649, 12.974, 12.612], [5.695, 6.893, 5.241], [3.089, 9.149, 5.72], [9.687, 3.653, 1.36], [8.648, 8.157, 2.996], [4.967, 9.149, 2.821], [7.739, 1.29, 5.686], [6.984, 10.425, 5.669], [11.533, 13.912, 1.508], [0.236, 3.205, 7.536], [1.917, 4.924, 4.593], [4.913, 13.476, 4.761], [0.418, 8.342, 3.441], [9.971, 3.484, 8.153], [8.178, 6.14, 11.016], [8.665, 4.789, 4.579], [5.178, 3.019, 3.759], [9.513, 0.761, 12.803], [4.809, 12.481, 0.796], [12.171, 5.647, 6.229], [7.355, 0.517, 1.473], [12.396, 4.698, 13.525], [13.068, 8.824, 14.005], [14.117, 11.31, 5.791], [0.183, 7.808, 7.64], [9.15, 10.866, 8.686], [6.243, 13.627, 8.453], [6.648, 8.992, 13.946], [1.238, 8.551, 11.26], [1.169, 5.074, 10.958], [1.477, 0.46, 9.748], [12.681, 12.953, 11.65], [4.076, 1.778, 7.381], [12.562, 10.459, 9.595], [2.327, 0.656, 1.905], [11.42, 1.999, 5.131], [9.013, 7.367, 7.419], [11.893, 6.18, 2.762], [3.347, 6.1, 8.476], [8.648, 8.404, 10.663], [11.32, 8.961, 5.736], [7.021, 3.626, 13.316], [5.523, 0.048, 12.113], [9.866, 7.178, 13.785], [14.344, 1.665, 13.95], [4.292, 6.698, 12.427], [6.362, 4.336, 7.743], [10.089, 12.885, 5.293], [12.875, 14.099, 7.786], [5.683, 8.714, 8.859], [1.176, 0.632, 5.093], [12.238, 6.719, 10.46], [12.277, 2.214, 10.511], [10.019, 11.155, 13.21], [3.204, 3.067, 13.835], [11.799, 10.709, 2.478], [1.975, 11.47, 3.357], [1.949, 11.676, 8.389], [13.753, 3.078, 2.481], [1.228, 5.981, 0.837], [7.639, 0.845, 9.48]]}}, "run_times": ["melt and quench on a learned NEP in LAMMPS, and an anneal on PET-MAD-S 1.6, 6 runs (100 atoms): 1,106 to 1,222 s each on 4 vCPUs (AMD EPYC).", "r²SCAN+rVV10 relaxation in VASP, 6 runs (100 atoms): 276 to 897 s each on 16 vCPUs (AMD EPYC, Intel Xeon).", "r²SCAN response to a field in VASP, 4 runs (100 atoms): 1,607 to 2,777 s each on 16 vCPUs (AMD EPYC).", "r²SCAN+rVV10 force constants in VASP, 4 runs (100 atoms): 395 to 679 s each on 16 vCPUs (AMD EPYC, Intel Xeon).", "r²SCAN+rVV10 elastic constants in VASP, 6 runs (100 atoms): 699 to 1,948 s each on 16 vCPUs (AMD EPYC, Intel Xeon).", "HSE06 levels in VASP, 4 runs (100 atoms): 186 to 304 s each on 16 vCPUs (AMD EPYC, Intel Xeon).", "r²SCAN optical spectrum in VASP, 4 runs (100 atoms): 390 to 689 s each on 16 vCPUs (AMD EPYC)."]}